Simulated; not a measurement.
{"what": "The passage of one Na atom through monolayer 1T-SnS₂ with two S vacancies, one in each face and as close as they can be.", "series": ["Metals through monolayer 1T-SnS₂ with two S vacancies, one in each face and as close as they can be (the metal changes)", "Na through openings in monolayer 1T-SnS₂ (the opening changes)", "Na through sheets with two chalcogen vacancies, one in each face and as close as they can be (the sheet changes)"], "method": "Plane-wave PAW DFT in our DFT code, with a smooth cutoff about 330 eV, Gaussian smearing of 0.01 eV, a dipole correction and a search for lower electronic states at each minimum and top. Structures, and every value that names no other method, are from r²SCAN+rVV10 on Γ alone, at its own lattice constant. The values of HSE06+rVV10, rev-vdW-DF2, RPBE are single points at those structures, and not their own minima or saddles. HSE06's rVV10 has our DFT code's own fitted damping. RPBE has no dispersion. Each value under energies includes the change that r²SCAN+rVV10 gave on a Γ-centred 3×3 k-mesh. The periodic cell is neutral, with one guest, and the sheet free-standing, with no substrate, metal film or field. Energies are static, with no zero-point or thermal terms, and with collinear spin and no spin–orbit coupling.", "search": "The learned potential PET-MAD-S 1.6 proposed the structures: it dropped the atom on up to ten spots of each face (or of one, where they're alike) and put it at 16 random places in the sheet, all within 3.4 Å of the defect's middle, and relaxed 14 ways through, of which 2 had their minima relaxed in DFT. The minima and tops given here were then relaxed in r²SCAN+rVV10, with every atom free and the cell fixed, the tops by a climbing elastic band. The atom was also dropped into the widest channel in r²SCAN+rVV10 itself. The path is the lowest over all those hops, which may be joined through copies by symmetry. Hops that looked far lower than the highest weren't climbed. No path was tried on which the atom stays behind in place of one of the sheet's, so a lower route may exist. The landings and the path were chosen on the coarser k-mesh. In choosing the deepest minimum, one more within 0.15 eV of the lowest was also compared on the finer one.", "lab_check": "The barriers are unchecked, as we found no measured one for a metal's passage through a known opening. Against related measurements, mostly on supported sheets or bulk crystals, r²SCAN+rVV10 missed two of our marks. Taking a top under the free atom's energy plus 0.3 eV as passable, it gave 4 of 5 reported outcomes (3 of them inferred with DFT's help), but not the only one that was blocked, Au at bilayer silica. For K on graphene it gave a binding 46% (0.46 eV) stronger, and a height just over 7% lower, than those on graphite, against marks of 25% and 7%. It met our marks on 6 bond lengths in graphene's holes (1.2% off on average; 4 are EXAFS fits of N-doped carbon powders) and on adatoms' sites and magnetism (5 of 6 right, but not Co's site).", "known_errors": "The search can miss a lower path or minimum. A second one, with other random starts and twice the effort, moved 5 of 58 random cases' barriers by over 0.1 eV: one down by 0.4 eV (53%), and four up by 8 to 14%. Another learned potential led DFT to a barrier over 0.1 eV lower in 2 of 27 (by 4 to 5%), and to such a deeper minimum in 1 of 28 (by 7% of its binding). Cells about twice as large moved 10 barriers by 0.05 eV on average (1.5% of their mean, but 45% of the smallest), and their binding energies by up to 7%, though the cases that depend most on the k-mesh weren't among them. In 4 cases VASP, on the same structures, differed by up to 0.02 eV in the barrier (at most 8%) and up to 0.13 eV in the binding energy (29% of that one).", "definitions": "A minimum counts if the guest has pulled none of the sheet's atoms from its place and lies within 4.2 Å of the defect's axis, or else only where no other was found. A landing is the lowest such one that an atom dropped from that side relaxed into, which can lie within the sheet, or at which the proposed paths stopped at over 2.0 Å from the middle on that side, if the way from there has the same top. A barrier is the path's top over that landing, so it leaves out the energy to get away again afterwards. The binding energy is the free atom's and the empty sheet's, less that of the deepest minimum that counts, which needn't lie on the path. A height is over the sheet's middle plane, as that lies about the atom. The solid metal is bcc Na. An atom is out of its place if it has lost over half of its bonds or, except at a landing, if the guest has taken its site. Such exchanges weren't searched for, and can lie much deeper.", "empty_sheet": {"cell": "Sn16S30", "unstrained_lattice_constant_A": 3.655, "faces_are_alike": true, "widest_straight_channel_radius_to_the_nuclei_A": 2.09, "cell_moment_muB": {"r²SCAN+rVV10": 0.0, "HSE06+rVV10": 0.0, "rev-vdW-DF2": 0.0, "RPBE": 0.0}, "highest_filled_and_lowest_empty_level_from_the_upper_vacuum_eV": {"r²SCAN+rVV10": [-6.17, -5.03], "HSE06+rVV10": [-6.42, -4.85]}, "about": "This is the lowest form that was found from starts near the plain cut. One whose atoms have hopped to other sites could be lower.", "largest_move_as_the_opening_relaxed_A": 0.64}, "free_atom_moment_muB": {"r²SCAN+rVV10": 1.0, "HSE06+rVV10": 1.0, "rev-vdW-DF2": 1.0, "RPBE": 1.0}, "energies": {"barrier_from_above_eV": {"r²SCAN+rVV10": 1.48, "HSE06+rVV10": 1.56, "rev-vdW-DF2": 1.34, "RPBE": 1.12}, "binding_energy_eV": {"r²SCAN+rVV10": 2.33, "HSE06+rVV10": 2.19, "rev-vdW-DF2": 2.13, "RPBE": 1.86}, "top_over_the_free_atom_eV": {"r²SCAN+rVV10": -0.85, "HSE06+rVV10": -0.63, "rev-vdW-DF2": -0.79, "RPBE": -0.74}, "deepest_minimum_over_the_solid_metal_eV": {"r²SCAN+rVV10": -1.19}, "top_over_the_solid_metal_eV": {"r²SCAN+rVV10": 0.28}, "deepest_minimum_over_an_adatom_on_the_perfect_sheet_eV": {"r²SCAN+rVV10": 0.04, "HSE06+rVV10": 0.01, "rev-vdW-DF2": 0.16, "RPBE": 0.12}, "top_over_an_adatom_on_the_perfect_sheet_eV": {"r²SCAN+rVV10": 1.52, "HSE06+rVV10": 1.57, "rev-vdW-DF2": 1.5, "RPBE": 1.24}}, "rates": {"about": "log₁₀ of the passages a second of an atom at the upper landing, by Arrhenius's law with an assumed, and not calculated, attempt frequency of 10¹³ per second. It leaves out getting away on the far side, and the atom's leaving by easier ways.", "at_100_C": {"r²SCAN+rVV10": -7.0, "HSE06+rVV10": -8.1, "rev-vdW-DF2": -5.1, "RPBE": -2.1, "spread_in_decades": 5.9}, "at_400_C": {"r²SCAN+rVV10": 1.9, "HSE06+rVV10": 1.3, "rev-vdW-DF2": 3.0, "RPBE": 4.6, "spread_in_decades": 3.3}}, "landing_from_above": {"nearest_neighbours_A": {"S": [2.74, 2.76]}, "guest_hirshfeld_moment_muB": 0.01, "guest_bader_charge_e": 0.9, "largest_move_of_a_sheet_atom_A": 0.32, "cell_moment_muB": {"r²SCAN+rVV10": 1.0, "HSE06+rVV10": 1.0, "rev-vdW-DF2": 1.0, "RPBE": 1.0}, "highest_filled_and_lowest_empty_level_from_the_upper_vacuum_eV": {"r²SCAN+rVV10": [-5.05, -4.64], "HSE06+rVV10": [-5.22, -4.48]}}, "top_of_the_path": {"height_A": 2.2, "nearest_neighbours_A": {"S": [2.78], "Sn": [3.19, 3.35]}, "guest_hirshfeld_moment_muB": 0.07, "guest_bader_charge_e": 0.88, "sheet_bonds_opened": ["S–Sn from 2.63 to 4.66 Å"], "largest_move_of_a_sheet_atom_A": 2.77, "cell_moment_muB": {"r²SCAN+rVV10": 1.0, "HSE06+rVV10": 1.0, "rev-vdW-DF2": 1.0, "RPBE": 1.0}, "highest_filled_and_lowest_empty_level_from_the_upper_vacuum_eV": {"r²SCAN+rVV10": [-5.24, -4.75], "HSE06+rVV10": [-5.31, -4.6]}, "energy_of_bending_the_sheet_alone_eV": 1.7}, "lower_minimum_away_from_the_opening": {"under_the_deepest_that_counts_eV": 0.12, "height_A": 3.3, "from_the_axis_A": 5.18, "nearest_neighbours_A": {"S": [2.76, 2.76, 2.77]}}, "path": {"about": "From above to below, in r²SCAN+rVV10, without the finer mesh. Energies count from the landing from above, and the images' include the smearing's entropy.", "steps": [{"minimum_eV": 0.0, "nearest_neighbours_A": {"S": [2.74, 2.76]}}, {"hop": "climbed", "top_eV": 1.41, "images_height_A": [3.02, 3.34, 3.33, 3.13, 2.2, 1.53, 1.09, 0.42, 0.03], "images_eV": [0.0, 0.31, 0.38, 1.11, 1.41, 1.18, 0.73, 0.31, 0.19], "images_cell_moment_muB": [1.0, 1.0, 1.0, 1.0, 1.0, 1.0, 1.0, 1.0, 1.0]}, {"minimum_eV": 0.19, "height_A": 0.03, "nearest_neighbours_A": {"S": [2.71, 2.76, 2.78, 2.86]}}, {"hop": "climbed", "top_eV": 0.55, "images_height_A": [0.03, -0.22, -0.31, -0.6, -1.28, -1.84, -2.17], "images_eV": [0.19, 0.39, 0.55, 0.51, 0.39, 0.24, -0.01], "images_cell_moment_muB": [1.0, 1.0, 1.0, 1.0, 1.0, 1.0, 1.0]}, {"minimum_eV": -0.01, "height_A": -2.17, "nearest_neighbours_A": {"S": [2.7, 2.82]}}, {"hop": "climbed", "top_eV": 0.21, "images_height_A": [-2.17, -2.78, -2.9, -2.92, -3.02], "images_eV": [-0.01, 0.06, 0.21, 0.05, 0.0], "images_cell_moment_muB": [1.0, 1.0, 1.0, 1.0, 1.0]}, {"minimum_eV": 0.0, "nearest_neighbours_A": {"S": [2.74, 2.76]}}], "crosses_this_far_from_the_axis_A": 1.6, "higher_paths_tops_eV": [1.86]}, "structures": {"about": "Cartesian positions in Å, from r²SCAN+rVV10, of the guest and of 24 of the sheet's atoms about its way.", "cell": [[14.62, 0.0, 0.0], [-7.31, 12.662, 0.0], [0.0, 0.0, 17.0]], "empty": ["Sn -0.93 1.43 -0.62", "Sn -2.73 4.71 -0.12", "S -0.83 3.43 1.08", "S -2.94 2.68 -1.66", "Sn 2.73 -4.71 0.12", "Sn 0.93 -1.43 0.62", "S 2.94 -2.68 1.66", "S 0.83 -3.43 -1.08", "Sn 2.96 1.70 -0.58", "S 4.48 0.63 1.28", "S 2.75 -0.53 -1.54", "Sn 0.91 4.70 -0.26", "S 2.71 3.53 1.17", "S 1.10 2.77 -1.89", "Sn 4.54 -1.55 -0.04", "S 4.83 2.78 -1.72", "Sn -4.54 1.55 0.04", "S -2.75 0.53 1.54", "S -4.48 -0.63 -1.28", "S -4.50 3.69 1.45", "Sn -0.91 -4.70 0.26", "Sn -2.96 -1.70 0.58", "S -1.10 -2.77 1.89", "S -2.71 -3.53 -1.17"], "landing_from_above": ["Na -0.26 1.13 2.52", "Sn -0.88 1.50 -0.92", "Sn -2.76 4.74 -0.16", "S -0.82 3.36 0.99", "S -2.99 2.73 -1.72", "Sn 2.73 -4.72 0.10", "Sn 1.02 -1.42 0.38", "S 2.89 -2.67 1.62", "S 0.83 -3.49 -1.16", "Sn 2.79 1.61 -0.37", "S 4.55 0.55 1.39", "S 2.80 -0.65 -1.58", "Sn 0.95 4.72 -0.27", "S 2.68 3.69 1.29", "S 1.08 2.86 -1.98", "Sn 4.57 -1.56 -0.02", "S 4.70 2.70 -1.57", "Sn -4.55 1.57 0.02", "S -2.76 0.51 1.57", "S -4.45 -0.62 -1.26", "S -4.49 3.70 1.43", "Sn -0.91 -4.70 0.26", "Sn -2.94 -1.71 0.59", "S -1.06 -2.72 1.86", "S -2.71 -3.53 -1.17"], "top_of_the_path": ["Na 0.00 0.49 1.90", "Sn -0.84 1.52 -1.00", "Sn -2.72 4.74 -0.23", "S -0.79 3.38 0.90", "S -2.91 2.72 -1.82", "Sn 2.68 -4.72 0.04", "Sn 1.03 -2.42 3.21", "S 3.05 -2.91 1.85", "S 0.94 -3.64 -1.29", "Sn 2.91 1.76 -0.53", "S 4.55 0.73 1.39", "S 2.18 -0.48 -0.81", "Sn 0.92 4.79 -0.37", "S 2.69 3.61 1.13", "S 1.15 2.88 -2.04", "Sn 4.39 -1.47 0.14", "S 4.79 2.74 -1.73", "Sn -4.52 1.58 -0.10", "S -2.74 0.54 1.44", "S -4.53 -0.59 -1.40", "S -4.47 3.67 1.34", "Sn -0.81 -4.67 0.06", "Sn -2.94 -1.64 0.37", "S -1.04 -2.72 1.76", "S -2.67 -3.51 -1.30"]}, "run_times": ["relaxation with r²SCAN+rVV10 in our DFT code (3 atoms): 7 s on 8 vCPUs (AMD EPYC).", "starting structures, relaxed by the learned potential PET-MAD-S 1.6 (46 atoms): 40 s on 4 vCPUs (AMD EPYC).", "r²SCAN+rVV10 relaxations in our DFT code, with searches for lower electronic states, 24 runs (46 to 47 atoms): 23 to 257 s each on 16 vCPUs (AMD EPYC, Intel Xeon, Intel Xeon 6975P-C).", "a search for resting places and paths, by the learned potential PET-MAD-S 1.6 (47 atoms): 495 s on 8 vCPUs (Intel Xeon).", "r²SCAN+rVV10 climbing elastic band in our DFT code, with a search for lower electronic states at its top, 4 runs (47 atoms): 204 to 972 s each on 16 vCPUs (Intel Xeon).", "single points in our DFT code, with searches for lower electronic states, by r²SCAN+rVV10, rev-vdW-DF2, RPBE, 5 runs (1 to 47 atoms): 23 to 510 s each on 16 vCPUs (AMD EPYC, AMD EPYC 9755, Intel Xeon).", "HSE06+rVV10 single point in our DFT code, started from r²SCAN+rVV10's, with searches for lower electronic states, 2 runs (47 atoms): 20 to 27 s each on one H100.", "single points in our DFT code, with searches for lower electronic states, by r²SCAN+rVV10 (46 atoms): 20 s on 16 vCPUs (AMD EPYC).", "HSE06+rVV10 single point in our DFT code, started from r²SCAN+rVV10's, with searches for lower electronic states, 2 runs (1 to 46 atoms): 13 to 21 s each on one H200.", "r²SCAN+rVV10 relaxation of the solid metal in our DFT code (1 atoms): 6 s on 8 vCPUs (AMD EPYC)."]}